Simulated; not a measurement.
{"formula": "PdPt8Cu2", "space_group": "C2/m", "property": "plasma frequency and Fermi velocity", "method": {"name": "r²SCAN", "program": "The DFT code and BoltzTraP2 26.3.1", "known_error": "In our tests on 28 metals, its plasma frequencies missed the measured ones by 13% in the median and were mostly too high, most of all in the magnets Fe and FeSn, at 1.7 and 2.6 times the measured."}, "notes": ["BoltzTraP2 interpolated the bands from 15940 irreducible k-points. The sums over the Fermi surface are at 300 K, without spin–orbit coupling. The plasma frequency is Drude's, unscreened. All electrons are taken to have one mean free path λ, which isn't calculated. Correlations that make electrons heavier are left out."], "values": {"plasma_frequency_eV": 3.54, "rms_fermi_velocity_1e5_m_per_s": 2.5, "resistivity_times_mean_free_path_1e-16_ohm_m2": 11.7, "lowest_plasma_frequency_eV": 3.38, "highest_plasma_frequency_eV": 3.63, "resistivity_times_mean_free_path_along_best_axis_1e-16_ohm_m2": 10.4, "resistivity_times_mean_free_path_along_worst_axis_1e-16_ohm_m2": 13.2}, "structure": {"cell": {"a": 13.985, "b": 3.88, "c": 6.139, "beta": 105.04}, "sites": [["Pd", "2a", 0, 0, 0], ["Pt", "4i", 0.0962, 0, 0.4539], ["Pt", "4i", 0.1833, 0, 0.9109], ["Pt", "4i", 0.3594, 0, 0.8061], ["Pt", "4i", 0.4513, 0, 0.2753], ["Cu", "4i", 0.2721, 0, 0.3658]], "relaxed_in": "r²SCAN", "starting_structure": "a calculated one from the Alexandria database"}, "ground_state": {"method": "r²SCAN", "program": "dft", "energy_above_hull_meV_per_atom": 28, "magnetic_order": "none"}, "notes_on_the_results": {"notes": ["The plasma frequency is 3.63 eV at 13° from the normal to the ab plane, 3.62 along b and 3.38 at 13° from a, with a root mean square of 3.54. On their own k-mesh, these sums have 1.13 states per eV and atom at the Fermi level.", "The resistivity times λ is 10.4 × 10⁻¹⁶ Ω m² along b, 11.9 at 4° from c and 13.2 at 4° from the normal to the bc plane, with a harmonic mean of 11.7."]}, "run_times": {"this_property": ["r²SCAN single point with band energies, 40 runs (11 atoms, 336 k-points): from 11 s (bands at 128 k-points) to 55 s (bands at 885 k-points) on 16 vCPUs, summing to 15 min.", "BoltzTraP2, band interpolation and Boltzmann transport, 4 runs (11 atoms): from 4 s (9 bands, 128 irreducible k-points) to 35 s (10 bands, 2,740 irreducible k-points) on 4 vCPUs (Intel Xeon), summing to 52 s.", "BoltzTraP2, band interpolation and Boltzmann transport, 2 runs (11 atoms, 10 bands): 2.6 min (7,676 irreducible k-points) and 13 min (15,940 irreducible k-points) on 32 vCPUs (AMD EPYC).", "Together these used 13 vCPU-hours."]}}